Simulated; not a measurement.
{"formula": "Ba2Ag3Au", "space_group": "Fmmm", "property": "optical response and colour of a metal", "method": {"name": "r²SCAN", "program": "dft", "known_error": "In our tests on 21 metals, its reflectance near 633 nm missed the measured one by 4 percentage points in the median, but by 19 to 28 in copper, TiN and AuAl₂, and in an earlier test by 38 in VN."}, "notes": ["The spectrum is that of independent particles, without local fields or spin–orbit coupling. The free electrons' damping isn't calculated, but taken as 0.1 eV. The transitions between bands are smeared by 0.1 eV, and their lifetimes, which would smooth peaks and dips, are left out.", "A reflectance is a flat surface's at normal incidence, and the colour is that of its mirror reflection in daylight. They and ε are means over polarisations. The film is free-standing and has that mean ε, and the sunlight is AM1.5G. The sphere is far smaller than the wavelength, and a value for a range is a mean over photon energy.", "r²SCAN puts the filled d bands of Ag too high, so any transitions from them begin too low, in a true metal by some tenths of an eV.", "The lowest plasmon is taken as the first energy at which ε₁ rises through zero with an ε₂ under 2, or under 5 if that zero is sharp. The strongest peak of energy loss can lie far higher."], "values": {"unscreened_plasma_energy_of_free_electrons_eV": 3.9, "least_unscreened_plasma_energy_over_polarisations_eV": 3.19, "polarisation_of_plasmon_and_onset": "along c", "lowest_plasmon_eV": 7.42, "interband_onset_eV": null, "reflectance_percent": {"450 nm": 50, "550 nm": 52, "633 nm": 57, "650 nm": 58}, "permittivity_at_633_nm": {"ε1": -6.8, "ε2": 12}, "interband_ε2": {"0.5 eV": 25, "0.75 eV": 25, "1 eV": 14, "1.25 eV": 15, "1.5 eV": 20, "2 eV": 11, "3 eV": 4.8, "5 eV": 4.0}, "plasmonic_quality_−ε1/ε2_at_633_nm": 0.56, "colour_CIELAB": {"L*": 78, "a*": 1, "b*": 3, "C*": 3}, "sunlight_absorbed_by_an_opaque_piece_percent": 45, "daylight_through_a_10_nm_film_percent": 41, "width_of_hyperbolic_range_eV": 0.0, "absorption_of_a_small_sphere_in_water_um2_per_um3": {"400 to 700 nm": 32, "700 to 1350 nm": 8.2}, "mean_interband_ε2_from_800_to_2500_nm": 19}, "structure": {"cell": {"a": 8.675, "b": 9.678, "c": 16.772}, "sites": [["Ba", "8f", 0.25, 0.25, 0.25], ["Ba", "8g", 0.2466, 0, 0], ["Ag", "8i", 0, 0, 0.3342], ["Ag", "16m", 0, 0.2483, 0.417], ["Au", "8i", 0, 0, 0.1669]], "relaxed_in": "r²SCAN", "starting_structure": "a calculated one from the Alexandria database"}, "ground_state": {"method": "r²SCAN", "program": "dft", "energy_above_hull_meV_per_atom": 0, "magnetic_order": "none"}, "notes_on_the_results": {"notes": ["The free electrons' plasma energy is 3.90 eV (3.2 along a, 4.1 along b and 4.3 along c). The plasmon is given for light polarised along c, where the crystal conducts best. That polarisation's ε₁ first rises through zero at 1.28 eV, but with an ε₂ of 19 that is too damped to count as a plasmon. The lowest zero that is sharp, or has little loss, is the plasmon at 7.42 eV. By axis, the lowest plasmons are: 7.77 eV (a zero at 1.26 eV is too damped) along a, 7.36 eV (a zero at 1.21 eV is too damped) along b and 7.42 eV (a zero at 1.28 eV is too damped) along c.", "Up to 8 eV, the mean ε₂ of the transitions between bands has a local peak of 21 at 1.6 eV. For light polarised along c, the ε₂ of the transitions between bands is already over 1 at 0.3 eV, the lowest energy that is looked at, so no onset is given. A clear window, in which it stays under 1 just above the plasmon, is looked for only where the plasmon lies under 5 eV.", "At 633 nm, by axis, ε is −0.44 + 8.2i along a, −9.8 + 14i along b and −10 + 14i along c. Depending on the polarisation, it reflects 40% along a, 65% along b and 66% along c, a contrast of 26 points.", "Between 0.5 and 5 eV, a small sphere of it in water absorbs with its most prominent peak at 3.24 eV, where its cross-section for each volume is 78 μm² per μm³ and ε is −2.6 + 3.0i for the polarisation that absorbs most. The sphere's plasmon needs ε₁ near −3.5 and a small ε₂.", "From 2.04 eV to 3.89 eV, ε₁ is negative for one polarisation and positive for another, and that is the widest of several such stretches. But to count as hyperbolic it has to be larger in size than ε₂ in both, and no such range is 0.05 eV wide. Within that stretch it comes nearest at 2.96 eV, where ε is 2.3 + 5.6i along a, −3.6 + 4.5i along b and −3.4 + 4.3i along c."]}, "run_times": {"this_property": ["r²SCAN single point with independent-particle optics (12 atoms, 189 k-points, 215 bands, k·p interpolation between the k-points): 4.5 min on 4 vCPUs (AMD EPYC)."]}}